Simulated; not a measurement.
{"formula": "YAuGe", "space_group": "P-62m", "property": "optical response and colour of a metal", "method": {"name": "r²SCAN", "program": "dft", "known_error": "In our tests on 21 metals, its reflectance near 633 nm missed the measured one by 4 percentage points in the median, but by 19 to 28 in copper, TiN and AuAl₂, and in an earlier test by 38 in VN."}, "notes": ["The spectrum is that of independent particles, without local fields or spin–orbit coupling. The free electrons' damping isn't calculated, but taken as 0.1 eV. The transitions between bands are smeared by 0.1 eV, and their lifetimes, which would smooth peaks and dips, are left out.", "A reflectance is a flat surface's at normal incidence, and the colour is that of its mirror reflection in daylight. They and ε are means over polarisations. The film is free-standing and has that mean ε, and the sunlight is AM1.5G. The sphere is far smaller than the wavelength, and a value for a range is a mean over photon energy. The dip is the lowest clear local minimum from 390 to 750 nm, and its place is only rough.", "r²SCAN puts the filled d bands of Au too high, so any transitions from them begin too low, in a true metal by some tenths of an eV."], "caution": "Some of these results are doubtful; see the notes after them.", "structure": {"cell": {"a": 7.144, "c": 4.156}, "sites": [["Y", "3f", 0.4094, 0, 0], ["Au", "3g", 0.7356, 0, 0.5], ["Ge", "1a", 0, 0, 0], ["Ge", "2d", "1/3", "2/3", 0.5]], "relaxed_in": "r²SCAN", "starting_structure": "a calculated one from the Open Quantum Materials Database"}, "values": {"unscreened_plasma_energy_of_free_electrons_eV": null, "polarisation_of_plasmon_and_onset": "none, as they are those of the mean ε", "lowest_plasmon_eV": null, "interband_onset_eV": null, "reflectance_percent": {"450 nm": 54, "550 nm": 48, "633 nm": 50, "650 nm": 50}, "permittivity_at_633_nm": {"ε1": 9.1, "ε2": 21}, "dip_in_reflectance": {"wavelength_nm": 540, "reflectance_percent": 48}, "interband_ε2": {"0.5 eV": 22, "0.75 eV": 18, "1 eV": 24, "1.25 eV": 26, "1.5 eV": 24, "2 eV": 20, "3 eV": 21, "5 eV": 7.0}, "colour_CIELAB": {"L*": 76, "a*": 2, "b*": -4, "C*": 5}, "sunlight_absorbed_by_an_opaque_piece_percent": 48, "daylight_through_a_10_nm_film_percent": 22, "width_of_hyperbolic_range_eV": 0.0, "absorption_of_a_small_sphere_in_water_um2_per_um3": {"400 to 700 nm": 10, "700 to 1350 nm": 3.5}, "mean_interband_ε2_from_800_to_2500_nm": 23}, "ground_state": {"method": "r²SCAN", "program": "dft", "energy_above_hull_meV_per_atom": 35, "magnetic_order": "none"}, "notes_on_the_results": {"notes": ["In this method it is a semimetal, whose few free carriers depend on how the Fermi level is smeared. Their plasma energy comes out about 1.3 eV (0.9 across c and 1.8 along c), which is too rough to count as a value, and the plasmon gets none either.", "Up to 8 eV, the mean ε₂ of the transitions between bands has local peaks of 27 at 1.2 eV and 24 at 2.7 eV. It is already over 1 at 0.3 eV, the lowest energy that is looked at, so no onset is given.", "At 633 nm, depending on the polarisation, it reflects 49% across c and 51% along c, a contrast of 2 points.", "The absorption of a small sphere of it in water has no strong, clear peak between 0.5 and 5 eV, but rises to 69 μm² per μm³ by 5 eV. The sphere's plasmon needs ε₁ near −3.5 and a small ε₂.", "From 4.85 eV to 5.67 eV, ε₁ is negative for one polarisation and positive for another, and that is the widest of several such stretches. But to count as hyperbolic it has to be larger in size than ε₂ in both, and no such range is 0.05 eV wide. Within that stretch it comes nearest at 5.40 eV, where ε is −1.1 + 6.7i across c and 1.0 + 7.6i along c.", "The remaining notes are on the crystal's structure and ground state.", "The crystal lies 35 meV per atom above another structure of this formula, a measured one (COD 1510171) in space group P6_3mc."]}, "run_times": {"this_property": ["r²SCAN single point with independent-particle optics (9 atoms, 396 k-points, 135 bands, k·p interpolation between the k-points): 86 s on 4 vCPUs (AMD EPYC)."]}}